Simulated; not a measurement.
{"property": "binding of a point defect to a dislocation", "host": "AlN", "host_structure": "wurtzite", "dislocation": "threading screw (c-type) dislocation", "burgers_vector": "[0001], 4.98 Å long", "line": "[0001]", "form": "a bonding from a further search", "defect": "Mg in place of Al", "series": ["Substitutes for Al, and its vacancy, at the threading screw (c-type) dislocation in AlN, by defect", "Mg in place of Al at the dislocations of AlN, by dislocation"], "definition": "The defect's energy in the perfect crystal less that at its best place found at the core, each over the same cell without it, so that a positive value means attraction. The defect is defined by the atoms added and removed, and may take any shape. The main value has the Fermi level at the middle of each method's own gap, and on each side the charge that HSE06 makes stable there, among those found. The cores' own bands keep their filling.", "cell": "A periodic cell of 672 atoms, 10.0 Å long along the line, has two straight dislocations of opposite sign. Each lies 19 Å from the nearest other, and the cell was strained to cancel its mean stress, except along the line. One dislocation takes the defect.", "method": "Plane-wave PAW DFT in our DFT code, at 0 K, with no vibrations or spin–orbit coupling. Every run has a cutoff of 330 eV (the middle of its fade, and below the program's default for many elements) and Gaussian smearing of 0.01 eV. r²SCAN relaxed the structures, at its own lattice. The values in HSE06 and a dielectric-dependent r²SCAN hybrid (23.6% exact exchange, which is 1/ε∞ in r²SCAN) are single points on those. Each supercell's energy follows our DFT code's search for lower electronic states, magnetic ones included. The reference is a perfect supercell of 672 atoms with the same length along the line. Forces are under 0.02 eV/Å, at the k-point (¼, ¼, ¼). Charged cells have Kumagai and Oba's correction, with r²SCAN's static permittivity (a mean of 8.2), and the two cells are aligned by the potential at the atoms farthest from the cores. A charge counts only where our own test finds its carriers bound to the defect, and not spread through the cell or along a core. A carrier that only a hybrid's own relaxation would trap is missed.", "search": "At the core the learned potential PET-MAD made 62 relaxations, from unlike sites and from random leaps. At each charge of the main search another learned potential relaxed 42 starts. DFT relaxed 14 structures: the lowest of those and some sites picked for their strain or bonding, and at other charges its own lowest and some with a bond opened. The perfect crystal was searched likewise, with 4 in DFT.", "known_errors": "This kind of calculation missed its small check against measurements. In Si, r²SCAN binds neutral O 44% and neutral B 90% more strongly than measured, and neutral Au 53% more weakly, though measurements average over sites. A weaker check of sites, mostly against images of nitride alloys, passed with 9 of 10: in eight cases in GaN, AlN and diamond (four from one experiment) r²SCAN puts the solute on the observed side of the core, as its size alone would, and in GaN it picks the dislocation that gathers more Al, but not the one that gathers more Mg. Binding energies in other hosts, and the charge levels, are unchecked. In 15 repeats, a cell with 1.8 times the atoms changed r²SCAN's binding by 0.025 eV (3%) on average, and by up to 0.08 eV (20%) for a charged dopant in GaAs. In 5, a longer line changed it by 0.016 eV (1%) on average. In 29 random cases, two searches from different seeds, one twice as wide and neither with exchanges of atoms, gave main values within 0.05 eV in 25. For a vacancy and an interstitial in SiC they differed by 0.6 and 0.7 eV (19 and 66%). In 6 cases the energy at some charge differed by over 0.1 eV, so the other charges and the levels are less sure. On 67 bindings in 14 semiconductors, r²SCAN in VASP differed by 0.024 eV (2%) on average, and at most by 0.18 eV (43%), for Cu in InP. That leaves out five in which VASP ended in another spin state, and those in which it gave no value. In 58 tests of r²SCAN, PBEsol and RPBE on small cells, these settings gave forces within 0.5% of those at 600 eV with the default cores.", "charge": {"at_the_core": -1, "in_the_perfect_crystal": -1}, "binding_energy_eV": {"r²SCAN": 1.9, "HSE06": 1.91, "dielectric-dependent r²SCAN hybrid": 1.96}, "agreement": "All find attraction. They span 0.06 eV, or 3% of their mean size.", "by_charge": {"+3": {"r²SCAN at the core": "4 N + 1 Al at 1.98–2.41 Å, 0.0 μB, but not stable while the clean core is neutral, so the core itself may hold these carriers", "r²SCAN in the perfect crystal": "not calculated"}, "+1": {"r²SCAN at the core": "5 N at 2.23–2.51 Å, 0.0 μB", "r²SCAN in the perfect crystal": "leaves holes in a band"}, "0": {"r²SCAN at the core": "5 N + 1 Al at 2.26–2.82 Å, 1.0 μB", "r²SCAN in the perfect crystal": "4 N at 2.00–2.17 Å, 1.0 μB", "binding_eV": {"r²SCAN": 3.23, "HSE06": 3.33}}, "−1": {"r²SCAN at the core": "5 N at 2.21–2.54 Å, 0.0 μB", "r²SCAN in the perfect crystal": "4 N at 2.02–2.05 Å, 0.0 μB", "binding_eV": {"r²SCAN": 1.9, "HSE06": 1.91}}}, "charge_levels": {"about": "Transitions between the charges that count, in eV above the perfect crystal's valence edge, so with no shallow, hydrogen-like ones. HSE06 has only the charges that r²SCAN makes stable in or near its gap, at the core or in the crystal. The core's are given only within the window in which the clean core stays neutral, as judged by the clean array's bands and by opening or forming a bond to trap two carriers, with like trials of one. Here it's narrowed by a deeper trap, which separate runs found by relaxing a guest's charged form without the guest.", "r²SCAN": {"crystal's_gap": 4.91, "in_the_perfect_crystal": {"0/−1": 0.3}, "window": [1.14, 3.24], "at_the_core": {"0/−1": 1.63}, "binding_eV_with_the_Fermi_level_at_the_window's_ends": [2.39, 1.9]}, "HSE06": {"crystal's_gap": 5.59, "in_the_perfect_crystal": {"0/−1": 0.65}, "window": [1.78, 3.77], "at_the_core": {"+1/0": 1.81, "0/−1": 2.07}, "binding_eV_with_the_Fermi_level_at_the_window's_ends": [2.23, 1.91]}}, "by_place": {"about": "r²SCAN's binding at each unlike place that it relaxed, with the charge −1 there and in the perfect crystal.", "columns": ["x from the core's middle (Å)", "y", "the clean site's volume (% over the crystal's)", "nearest atoms", "binding (eV)"], "rows": [[1.0, -1.6, 18.8, "5 N at 2.21–2.54 Å", 1.9], [-2.9, -0.8, 4.7, "4 N at 2.07–2.27 Å", 1.0], [2.9, -1.0, 3.5, "4 N at 2.08–2.13 Å", 0.74], [0.1, -0.8, 11.7, "3 N at 1.97–2.02 Å", 0.56], [9.3, 9.9, 0.1, "4 N at 2.02–2.05 Å", 0.0, "between the dislocations"], [-1.9, 2.1, -10.1, "4 N at 1.95–2.00 Å", -0.35], [-0.1, -0.9, 11.7, "4 N + 2 Al at 2.06–2.57 Å", -1.18]]}, "structures_in_r²SCAN": {"about": "Of the main states. Atoms are given in Å from the guest, with z along the line, and at the core y normal to {1-100}. The crystal's nearest neighbours are 1.89 Å apart. A Löwdin charge depends on its basis, and suits only a comparison of the two places.", "clean_core": {"period_ang": 9.96, "in_9.96_ang_of_line": {"rings_of_3_4_5_or_7_atoms": {"4": 4}, "atoms_without_their_four_usual_neighbours": {"Al bonded to 3 N": 4, "N bonded to 3 Al": 4}}, "shortest_and_longest_bonds_ang": {"Al–N": [1.75, 2.12]}, "least_and_greatest_bond_angle_deg": [82, 162]}, "at_the_core": {"ang_from_the_core's_middle": 1.9, "clean_site's_Voronoi_volume_percent_over_the_crystal's": 18.8, "clean_site's_neighbours": {"N": 3}, "electron's_potential_energy_at_the_clean_site_over_the_far_atoms'_eV": -1.42, "nearest_atoms": "5 N at 2.21–2.54 Å", "ang_off_its_site": 0.34, "host_atoms_that_moved_over_0.3_bonds": 0, "Lowdin_charge_e": 1.65, "moment_added_to_the_cell_muB": 0.0, "charge_correction_eV": 0.06, "atoms": ["Mg 0.00 0.00 0.00", "N 0.53 -1.98 -0.83", "N 2.05 0.86 -0.08", "N 0.62 -0.03 2.13", "N -1.28 0.69 -1.88", "N -2.45 -0.22 0.61", "Al 1.98 0.69 -1.97", "Al -2.71 -0.21 -1.25", "Al 0.56 -1.91 2.26", "Al -1.05 -2.87 -0.56", "N -1.16 2.99 -0.45", "Al -0.49 1.01 3.05", "N 0.70 -0.32 -3.18", "N -0.96 -2.84 1.35"]}, "in_the_perfect_crystal": {"nearest_atoms": "4 N at 2.02–2.05 Å", "ang_off_its_site": 0.03, "host_atoms_that_moved_over_0.3_bonds": 0, "Lowdin_charge_e": 1.65, "moment_added_to_the_cell_muB": 0.0, "charge_correction_eV": 0.06, "atoms": ["Mg 0.00 0.00 0.00", "N 0.00 1.93 -0.61", "N 1.67 -0.96 -0.61", "N -1.67 -0.97 -0.61", "N 0.00 0.00 2.05", "N 0.00 0.00 -3.05", "Al 0.00 1.81 -2.46", "Al -1.57 -0.90 -2.46", "Al 1.57 -0.90 -2.46", "Al -1.55 -0.89 2.52", "Al 1.55 -0.89 2.52", "Al 0.00 1.78 2.52", "Al -3.11 -0.01 0.02", "Al 1.54 2.70 0.02", "Al -1.54 2.70 0.02", "Al 1.57 -2.69 0.02", "Al 3.11 -0.01 0.02", "Al -1.57 -2.69 0.02"]}}, "run_times": ["r²SCAN relaxation of the host alone in the dipole's cell, with a search for lower electronic states, in our DFT code (672 atoms): 553 s on 16 vCPUs (AMD EPYC).", "a search of a defect's sites and shapes, with the learned potential PET-MAD, 2 runs (672 atoms): 155 to 384 s each on 16 vCPUs (AMD EPYC, Intel Xeon).", "r²SCAN relaxation of the defect in the dipole's cell, with a search for lower electronic states, in our DFT code, 11 runs (672 atoms): 654 to 2,771 s each on 16 vCPUs (AMD EPYC, Intel Xeon).", "relaxations with a learned potential, and not DFT, 7 runs (672 atoms): 5 to 39 s each on one shared H100.", "r²SCAN relaxation of the defect in the dipole's cell, with a search for lower electronic states, in our DFT code, 3 runs (672 atoms): 26 to 30 s each on one H100.", "r²SCAN relaxation of the host after the guest has left, in the dipole's cell, with a search for lower electronic states, in our DFT code, 5 runs (672 atoms): 23 to 45 s each on one H100.", "r²SCAN relaxation of the host after the guest has left, in the dipole's cell, with a search for lower electronic states, in our DFT code, 4 runs (672 atoms): 529 to 1,340 s each on 16 vCPUs (AMD EPYC, Intel Xeon).", "HSE06 single point of the defect in the dipole's cell, with a search for lower electronic states, in our DFT code (672 atoms): 40 s on one H100.", "HSE06 single point of the host alone in the dipole's cell, with a search for lower electronic states, in our DFT code (672 atoms): 37 s on one H200.", "HSE06 single point of the defect in the dipole's cell, with a search for lower electronic states, in our DFT code, 3 runs (672 atoms): 39 to 53 s each on one H200.", "r²SCAN relaxation of carriers that the clean core traps, in the dipole's cell, with a search for lower electronic states, in our DFT code, 11 runs (672 atoms): 645 to 8,561 s each on 16 vCPUs (AMD EPYC, Intel Xeon).", "HSE06 single point of carriers that the clean core traps, in the dipole's cell, with a search for lower electronic states, in our DFT code, 4 runs (672 atoms): 1,423 to 1,816 s each on 32 vCPUs (AMD EPYC 9755, Intel Xeon).", "dielectric-dependent r²SCAN hybrid single point of the defect in the dipole's cell, with a search for lower electronic states, in our DFT code (672 atoms): 52 s on one H200.", "dielectric-dependent r²SCAN hybrid single point of the host alone in the dipole's cell, with a search for lower electronic states, in our DFT code (672 atoms): 53 s on one H200.", "r²SCAN relaxation of the host alone in the perfect supercell, with a search for lower electronic states, in our DFT code (672 atoms): 371 s on 16 vCPUs (AMD EPYC).", "r²SCAN relaxation of the defect in the perfect supercell, with a search for lower electronic states, in our DFT code, 4 runs (672 atoms): 563 to 4,685 s each on 16 vCPUs (AMD EPYC).", "HSE06 single point of the defect in the perfect supercell, with a search for lower electronic states, in our DFT code (672 atoms): 44 s on one H200.", "HSE06 single point of the host alone in the perfect supercell, with a search for lower electronic states, in our DFT code (672 atoms): 45 s on one H200.", "HSE06 single point of the defect in the perfect supercell, with a search for lower electronic states, in our DFT code (672 atoms): 45 s on one H100.", "dielectric-dependent r²SCAN hybrid single point of the defect in the perfect supercell, with a search for lower electronic states, in our DFT code (672 atoms): 53 s on one H200.", "dielectric-dependent r²SCAN hybrid single point of the host alone in the perfect supercell, with a search for lower electronic states, in our DFT code (672 atoms): 54 s on one H200."]}